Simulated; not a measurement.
{"formula": "K2O2", "space_group": "Cmce", "property": "relaxed structure and ground state", "method": {"name": "HSEsol", "program": "dft", "in_general": "The crystal is relaxed with density functional theory in a plane-wave PAW code, using HSEsol, a hybrid of PBEsol with a quarter of exact exchange at short range, with spin. DFT starts from a learned potential's guess (PET-MAD or PET-OMat) where that lies near the starting structure, and from the starting structure too where the guess goes far. A few collinear magnetic orders are tried wherever a moment survives, and the relaxation keeps the starting symmetry unless such an order lowers it. All this is at 0 K, for perfectly ordered crystals, without zero-point energy, spin–orbit coupling, a Hubbard U or long-range dispersion forces. Here r²SCAN relaxes each crystal first and searches its magnetic orders. HSEsol then relaxes it again on a coarser k-mesh, and its energy is corrected to the usual mesh by the change that r²SCAN shows between the two. In HSE06, where we tested it, that leaves an error of about 2 meV per atom in an insulator, and up to 20 in a metal. Where both functionals give a crystal no moments and a gap of over 0.15 eV, and r²SCAN shows that the coarser mesh displaces its structure, that is corrected in the same way.", "caveats": ["HSEsol keeps HSE06's screening length, which HSE06's authors chose partly by its agreement with 13 solids' measured band gaps, and this crystal may have been among them."]}, "notes": ["Its formula, as written here, counts as 2 formula units."], "values": {"volume_Å3_per_atom": 18.22, "density_g_per_cm3": 2.51, "formation_energy_eV_per_atom": -1.09, "band_gap_eV": 4.08, "least_direct_gap_eV": 4.2, "magnetic_order": "none"}, "structure": {"cell": {"a": 6.623, "b": 6.883, "c": 6.395}, "sites": [["K", "8e", 0.25, 0.1596, 0.25], ["O", "8f", 0, 0.086, 0.5677]], "relaxed_in": "HSEsol", "starting_structure": "a measured one from the Crystallography Open Database", "before_relaxation": {"space_group": "Cmce", "cell": {"a": 6.736, "b": 7.001, "c": 6.479}, "sites": [["K", "8e", 0.25, 0.16, 0.25], ["O", "8f", 0, 0.088, 0.566]]}}, "measured": ["Measured at an unlisted temperature: a = 6.736 Å, b = 7.001 Å and c = 6.479 Å (Wyckoff, Crystal Structures, volume 1, 1963; COD 9008989). The relaxed volume is 4.6% smaller. In the measured cell, the relaxed fractional coordinates put every atom within 0.02 Å of its measured place."], "notes_on_the_results": {"notes": ["Relaxed K₂O₂ (its formula unit is taken as KO): space group Cmce, 8 atoms in the primitive cell, 18.22 Å³ per atom, 2.51 g/cm³", "Neighbours: K has 6 O (2 at 2.64, 2 at 2.67 and 2 at 2.68 Å). O has 1 O at 1.47 Å and 6 K (2 at 2.64, 2 at 2.67 and 2 at 2.68 Å). The shortest K–K distance is 3.31 Å.", "Formation energy: −1.090 eV per atom, from bcc K (space group Im-3m) and O₂ molecules.", "Magnetism: no moments.", "r²SCAN had relaxed the crystal to 18.78 Å³ per atom.", "Band gap (HSEsol): 4.08 eV, indirect, from the zone-boundary point k = (0, 1, 0) to a point near k = (0, 0.29, 0). The least direct gap is 4.20 eV, at a point near k = (0, 0.29, 0). On this structure r²SCAN's gap is 2.98 eV, and its least direct gap is 3.05 eV. Here k is in the reciprocal axes of the conventional cell."]}, "run_times": {"this_calculation": ["r²SCAN single point, 4 runs (8 atoms): from 4 s (32 k-points) to 8 s (256 k-points) on 4 vCPUs (AMD EPYC), summing to 26 s.", "r²SCAN relaxation (8 atoms, 72 k-points, 5 steps): 8 s on 4 vCPUs (AMD EPYC).", "HSEsol relaxation (8 atoms, 32 k-points, 5 steps): 48 s on 16 vCPUs (Intel Xeon).", "r²SCAN single point with band energies, 3 runs (8 atoms, 72 k-points): from 4 s (bands at 7 k-points) to 8 s (bands at 101 k-points) on 4 vCPUs (AMD EPYC), summing to 17 s.", "HSEsol single point with band energies (8 atoms, 64 k-points, bands at 2 k-points): 20 s on 16 vCPUs (AMD EPYC).", "Together these used 22 vCPU-minutes."]}}